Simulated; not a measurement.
{"formula": "CaMnAs2", "space_group": "P4/nmm", "property": "orbital make-up of the electronic states", "method": {"name": "r²SCAN, with Löwdin's projections of the states", "program": "our DFT code", "known_error": "In our tests on 61 crystals, our DFT code and VASP agreed within 0.05 eV on a centre and 1 point on a share nine times in ten, but another choice of orbitals often changes a share by 10 to 60% of itself, and typically moves a centre by 0.1 eV, or by 0.3 for an early metal's d and 0.7 for a metal's p."}, "notes": ["Our DFT code projects the states on free atoms' orbitals, made orthogonal by Löwdin's method, and our own script averages over energy, so counts and shares are approximate.", "A shell's centre is the mean energy of the middle 80% of its filled states, over all its element's atoms, and its marks are the means around their 10% and 90% points. Its count includes its share of the bonds, so a formally empty shell has one too.", "Energies are from the Fermi level, and states are counted down to −12 eV, or −17 for As 4s and As 4p. A shell may have gaps between its marks, so its centre is a mean and needn't be a level. Weight in a distant band can pull a mark far out, and the centre too.", "Densities of states are of both spins, and are converged to about 5%, except beside narrow peaks and in dips. Those at the Fermi level are averaged over about 0.1 eV, so beside a steep edge they take in its tail.", "The rest of the states lies in shells that aren't named, such as most elements' outer s, or in no orbital, as between the atoms. Most metals' empty p shells aren't projected on, so their neighbours' counts and shares take in part of that weight.", "The empty d shell of Ca is projected on for the shares, and not for the counts.", "The d shell of Ca is wide enough to take in part of the neighbours' states, so its weight at the Fermi level can be too high.", "The remaining notes are on the crystal's structure and ground state.", "r²SCAN can give a metal moments that are too large, or that the real one lacks, and can choose the wrong order."], "structure": {"origin_choice": 2, "cell": {"a": 3.975, "c": 10.65}, "sites": [["Ca", "2c", 0.25, 0.25, 0.2813], ["Mn", "2a", 0.75, 0.25, 0], ["As", "2b", 0.75, 0.25, 0.5], ["As", "2c", 0.25, 0.25, 0.8528]], "relaxed_in": "r²SCAN", "starting_structure": "a calculated one from the Alexandria database"}, "values": {"filled_shells": {"Mn 3d": {"electrons_per_atom": 5.6, "centre_eV": -3.48, "lower_mark_eV": -4.9, "upper_mark_eV": -1.5}, "As 4s": {"electrons_per_atom": 1.8, "centre_eV": -10.9, "lower_mark_eV": -12.3, "upper_mark_eV": -6.2}, "As 4p": {"electrons_per_atom": 4.1, "centre_eV": -2.94, "lower_mark_eV": -5.4, "upper_mark_eV": -1.0}}, "states_at_the_fermi_level_per_eV_per_atom": 0.16, "mean_states_per_eV_per_atom_in_ranges_from_the_fermi_level": {"−1.5 to 0 eV": 0.43, "−0.3 to 0 eV": 0.15, "0 to 0.3 eV": 0.1, "0 to 1.5 eV": 0.43}, "shares_at_the_fermi_level_percent": {"As 4p": 60, "Ca 3d": 30, "As 4s": 4, "Mn 3d": 4, "the rest": 3}, "states_at_the_fermi_level_per_eV_per_atom_of_its_element": {"Ca 3d": 0.2, "Mn 3d": 0.024, "As 4s": 0.014, "As 4p": 0.2}}, "ground_state": {"method": "r²SCAN", "program": "our DFT code", "energy_above_hull_meV_per_atom": 25, "magnetic_order": "antiferromagnetic"}, "notes_on_the_results": {"notes": ["Within 1.5 eV of the Fermi level the density of states, per eV and atom and averaged over about 0.1 eV, is highest (0.86) at the upper end of that range. Within 1.5 eV of the Fermi level it is lowest (0.10) at +0.15 eV."]}, "run_times": {"this_property": ["Our DFT code, r²SCAN single point with density of states, 2 runs (8 atoms, 324 k-points, 2,023-point k-mesh for the density of states, spin-polarised): 45 to 47 s each on 16 vCPUs (AMD EPYC).", "Of these, the runs added for the analysis of the shells (methods run: r²SCAN) used 13 vCPU-minutes.", "Of these, the runs added for the analysis of the Fermi level (methods run: r²SCAN) used 12 vCPU-minutes.", "A calculation may also rest on runs that weren't added for it."]}}